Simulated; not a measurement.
{"formula": "Sr2Ga2Al", "space_group": "C2/m", "property": "optical response and colour of a metal", "method": {"name": "r²SCAN", "program": "dft", "known_error": "In our tests on 21 metals, its reflectance near 633 nm missed the measured one by 4 percentage points in the median, but by 19 to 28 in copper, TiN and AuAl₂, and in an earlier test by 38 in VN."}, "notes": ["The spectrum is that of independent particles, without local fields or spin–orbit coupling. The free electrons' damping isn't calculated, but taken as 0.1 eV. The transitions between bands are smeared by 0.1 eV, and their lifetimes, which would smooth peaks and dips, are left out.", "A reflectance is a flat surface's at normal incidence, and the colour is that of its mirror reflection in daylight. They and ε are means over polarisations. The film is free-standing and has that mean ε, and the sunlight is AM1.5G. The sphere is far smaller than the wavelength, and a value for a range is a mean over photon energy.", "The lowest plasmon is taken as the first energy at which ε₁ rises through zero with an ε₂ under 2, or under 5 if that zero is sharp. The strongest peak of energy loss can lie far higher. Over 8 eV ε₁ often grazes zero, so the plasmon can be many eV wide, and another zero could have counted. Its energy hasn't been tested against measurement."], "values": {"unscreened_plasma_energy_of_free_electrons_eV": 2.67, "least_unscreened_plasma_energy_over_polarisations_eV": 1.65, "polarisation_of_plasmon_and_onset": "in the direction in which the crystal conducts best", "lowest_plasmon_eV": 11.89, "interband_onset_eV": null, "reflectance_percent": {"450 nm": 57, "550 nm": 54, "633 nm": 52, "650 nm": 52}, "permittivity_at_633_nm": {"ε1": 2.4, "ε2": 21}, "interband_ε2": {"0.5 eV": 28, "0.75 eV": 20, "1 eV": 20, "1.25 eV": 21, "1.5 eV": 22, "2 eV": 20, "3 eV": 13, "5 eV": 4.4}, "colour_CIELAB": {"L*": 78, "a*": -1, "b*": -3, "C*": 3}, "sunlight_absorbed_by_an_opaque_piece_percent": 46, "daylight_through_a_10_nm_film_percent": 22, "width_of_hyperbolic_range_eV": 0.0, "absorption_of_a_small_sphere_in_water_um2_per_um3": {"400 to 700 nm": 15, "700 to 1350 nm": 5.5}, "mean_interband_ε2_from_800_to_2500_nm": 22}, "structure": {"cell": {"a": 11.556, "b": 4.627, "c": 11.465, "beta": 118.99}, "sites": [["Sr", "4i", 0.0043, 0, 0.3314], ["Sr", "4i", 0.1908, 0, 0.1085], ["Ga", "4i", 0.3546, 0, 0.447], ["Ga", "4i", 0.4904, 0, 0.1143], ["Al", "4i", 0.2821, 0, 0.6461]], "relaxed_in": "r²SCAN", "starting_structure": "a calculated one from the Alexandria database"}, "ground_state": {"method": "r²SCAN", "program": "dft", "energy_above_hull_meV_per_atom": 26, "magnetic_order": "none"}, "notes_on_the_results": {"notes": ["The free electrons' plasma energy is 2.67 eV (3.4 along b, 2.7 at 50° from c and 1.6 at 21° from a). The plasmon is given for light polarised in the direction in which the crystal conducts best. That polarisation's ε₁ first rises through zero at 1.07 eV, but with an ε₂ of 15 that is too damped to count as a plasmon. The lowest zero that is sharp, or has little loss, is the plasmon at 11.89 eV.", "For light polarised in the direction in which the crystal conducts best, the ε₂ of the transitions between bands is already over 1 at 0.3 eV, the lowest energy that is looked at, so no onset is given. A clear window, in which it stays under 1 just above the plasmon, is looked for only where the plasmon lies under 5 eV.", "At 633 nm, by axis, ε is −1.2 + 19i nearly perpendicular to the ab plane, 2.9 + 29i at 8° from a and 5.6 + 15i along b. Depending on the polarisation, the reflectance runs from 44 to 58%, a contrast of 14 points.", "The absorption of a small sphere of it in water has no strong, clear peak between 0.5 and 5 eV, but rises to 121 μm² per μm³ by 5 eV. The sphere's plasmon needs ε₁ near −3.5 and a small ε₂.", "From 0.3 eV, the lowest energy that is looked at, to 1.06 eV, ε₁ is negative for one polarisation and positive for another, and that is the widest of several such stretches. But to count as hyperbolic it has to be larger in size than ε₂ in both, and no such range is 0.05 eV wide. Within that stretch it comes nearest at 0.69 eV, where ε is −20 + 25i along b and 16 + 19i at 26° from a."]}, "run_times": {"this_property": ["r²SCAN single point with independent-particle optics (10 atoms, 240 k-points, 120-point k-mesh for the optics, 144 bands, k·p interpolation between the k-points): 41 s on 16 vCPUs (AMD EPYC)."]}}